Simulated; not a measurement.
{"material": "amorphous SiO₂/largely crystalline HfO₂ with an oxide layer of 75% P and 25% La", "family": "dipole layers between amorphous silica and largely crystalline hafnia", "design": {"dopant": "La", "codopant": "P", "share": 75}, "added_cations_1e14_per_cm2": {"La": 1.81, "P": 5.44}, "method": "Learned potentials made this structure. NEP89 quenched the two films, and PET-MAD relaxed them, and then, with every mass set to 25 u, melted the middle of the stack at 5000 K, held it at 3200 K for 4.5 ps, cooled it to 1400 K in 9 ps and then to 100 K, and relaxed it. r²SCAN at 500 eV (PAW, Γ point, dipole correction) then relaxed it for up to 12 steps, towards 0.12 eV/Å. Atoms tagged 0 stayed where the potentials put them, and those tagged 2 moved as one body. The undoped stacks' and crystalline oxides' values were calculated beforehand in the DFT code, with the same PAW files. A threshold shift is the vacuum step of a blank, which is the same stack with a layer of HfO₂, less this stack's. In trials with P alone, no chain of bonds joined the silica to the hafnia in 3 of 16 cells. The shift of such a cell is that of two separate faces with the oxide between them, and not of a bonded gate stack.", "check_against_measurements": "This method missed its check: for six elements, differences between mean shifts were 0.32 V off, where 0.25 was allowed and predicting no change gives 0.44. That supports a large change's direction, and not its size. The other quantities are unchecked. No measured shift was compared for P.", "limits": "There is no silicon channel, gate metal or fixed charge, and the layer was put at the interface by hand. The potentials have no explicit long-range electrostatics. PET-MAD's energies favour large dipoles more than r²SCAN's do, so it probably exaggerates differences between layers. The slab's free faces can set its gap. The melt's height is fixed by an assumed volume for each oxide, which the added thickness mostly repeats.", "note": "This is one small glass. Its step scatters from glass to glass by 0.6 to 1.2 V, depending on the layer, so only the mean of many is a prediction. A state's shares are as the DFT code divides it among the atoms, and another division would give other shares.", "zero_of_the_shifts": "The blank only adds HfO₂ to HfO₂, which should shift nothing, yet its vacuum step lies 0.26 ± 0.05 V from that of the stack with no layer, for an unknown cause. So the zero of these shifts is unsure by about that much, and those from the blank were mostly more negative than the measured ones.", "threshold_shift_of_all_cells_V": {"mean": -0.51, "standard_error": 0.103, "cells": 127, "mean_from_the_stack_with_no_layer": -0.246}, "r2SCAN": {"vacuum_step_hafnia_less_silica_eV": -1.738, "slab_gap_eV": 4.298, "highest_filled_state_shares": {"O": 0.94, "Si": 0.0, "Hf": 0.06, "P": 0.0, "La": 0.0}, "lowest_empty_state_shares": {"O": 0.39, "Si": 0.0, "Hf": 0.6, "P": 0.0, "La": 0.01}, "threshold_shift_V": -0.158, "largest_force_left_eV_per_angstrom": 0.066, "dopants": {"La": {"effective_coordination_number": 6.5, "oxygen_bond_angstrom": 2.495, "share_of_its_oxygens_on_Si": 0.15, "share_of_its_oxygens_on_Hf": 0.62}, "P": {"effective_coordination_number": 3.94, "oxygen_bond_angstrom": 1.536, "share_of_its_oxygens_on_Si": 0.13, "share_of_its_oxygens_on_Hf": 0.65}}, "Si_O_Si_bridges": 45, "oxygens_on_one_Si": 6, "O_O_bonds": 0}, "structure_from_the_learned_potentials": {"cell_angstrom": [10.5, 10.5, 30.0], "elements": "O O O O Si Si O Si Si Si Si O O Si O O O O Si O O O Si O O O Si Si O Si Si Si Si O O O O Si O O O Si O Si O O O O Si O O O O O O Si Si O Si O O O O O Si O O O O Si O O Hf O O O O O O O O O O O O O O Hf O Hf O Hf O O Hf O O O O O Hf Hf O Hf O O O O O Hf O Hf Hf Hf O Hf O Hf O Hf O O O O O O Hf Hf Hf O Hf O O O Hf Hf Hf O O O O Hf Hf O P P P O O O O O O O O O O P O O P La O O La O P O O O", "tags": "11100110101111110100100100100100010101110111101110000011010011101010010111211112112221122211221212112121222222211222121212121112221211212112111211111111111111111111111111", "positions_angstrom": [[1.58, 3.176, 10.733], [7.875, 7.388, 12.986], [0.4, 5.195, 13.436], [1.158, 9.436, 7.235], [10.282, 9.322, 8.041], [6.525, 6.611, 12.555], [3.026, 1.339, 12.209], [3.871, 9.848, 6.549], [10.382, 3.686, 13.852], [7.702, 5.45, 6.501], [3.641, 0.32, 9.359], [3.987, 7.171, 10.745], [1.128, 5.768, 10.929], [9.156, 8.384, 12.955], [3.362, 9.171, 12.604], [9.543, 3.167, 12.545], [6.388, 6.367, 6.302], [0.578, 0.711, 11.705], [8.786, 3.986, 8.894], [4.925, 8.612, 6.379], [10.305, 4.415, 9.172], [4.45, 1.598, 8.871], [5.206, 7.167, 7.062], [8.957, 1.281, 10.532], [5.641, 7.363, 8.627], [8.546, 9.056, 5.461], [3.748, 7.625, 12.301], [4.771, 2.083, 7.358], [7.656, 3.997, 5.766], [1.245, 4.547, 9.868], [1.164, 9.407, 5.623], [3.706, 4.853, 7.958], [9.131, 0.048, 5.864], [4.768, 5.04, 9.2], [3.899, 6.18, 7.022], [8.098, 3.621, 10.338], [9.299, 10.493, 7.494], [8.48, 2.519, 11.491], [5.338, 0.409, 13.068], [5.178, 7.372, 13.045], [9.624, 7.906, 7.581], [9.866, 10.495, 10.887], [2.493, 6.792, 12.9], [6.379, 1.479, 13.687], [4.465, 10.262, 10.625], [0.422, 7.996, 5.215], [2.173, 0.836, 9.768], [6.457, 6.382, 10.952], [5.208, 6.452, 9.902], [3.931, 3.467, 7.126], [6.352, 2.299, 7.225], [4.395, 0.877, 6.314], [0.125, 0.099, 5.158], [2.744, 9.601, 5.365], [0.014, 7.564, 12.654], [1.812, 1.612, 11.146], [9.46, 7.758, 5.945], [8.99, 9.525, 11.843], [7.792, 2.586, 6.572], [8.871, 6.288, 5.725], [9.643, 3.945, 15.281], [7.342, 1.901, 12.453], [9.268, 9.132, 14.406], [8.246, 1.367, 5.582], [4.061, 0.068, 12.173], [8.867, 2.793, 7.783], [1.106, 2.669, 14.139], [2.251, 5.004, 8.656], [7.91, 5.144, 8.106], [1.022, 6.302, 12.438], [3.472, 9.816, 8.137], [10.362, 9.577, 9.638], [1.98, 1.631, 15.556], [0.814, 7.993, 19.734], [1.445, 9.5, 24.839], [8.409, 7.527, 18.974], [0.07, 5.077, 18.068], [0.103, 5.733, 20.711], [2.938, 6.065, 21.069], [6.688, 6.002, 24.842], [3.172, 9.477, 21.166], [6.468, 5.155, 13.342], [1.76, 7.75, 23.023], [9.503, 9.505, 24.79], [9.499, 6.009, 24.797], [6.08, 1.996, 20.013], [0.005, 2.868, 19.855], [5.54, 0.752, 24.411], [4.29, 4.259, 22.829], [8.132, 6.006, 23.32], [2.223, 6.726, 17.581], [4.802, 7.804, 20.83], [4.29, 0.752, 22.824], [7.015, 4.254, 23.027], [9.471, 7.586, 20.665], [7.014, 0.754, 23.026], [4.052, 4.746, 14.003], [4.246, 6.012, 24.788], [8.231, 6.025, 21.253], [4.872, 3.928, 11.784], [5.544, 4.254, 24.414], [9.38, 0.825, 20.453], [7.014, 7.754, 23.029], [4.182, 4.507, 20.682], [1.763, 0.752, 23.022], [9.542, 0.754, 22.836], [9.502, 2.504, 24.791], [6.688, 9.504, 24.842], [1.76, 4.256, 23.017], [2.878, 9.502, 23.306], [4.247, 9.505, 24.779], [2.198, 9.444, 19.358], [4.689, 0.663, 20.765], [0.297, 0.752, 24.417], [9.541, 4.256, 22.837], [5.539, 7.753, 24.415], [2.699, 9.769, 17.362], [0.298, 4.253, 24.418], [8.786, 9.489, 21.095], [0.295, 7.751, 24.421], [3.806, 7.994, 19.113], [1.444, 5.999, 24.841], [3.367, 0.78, 19.281], [1.444, 2.506, 24.834], [5.512, 5.992, 20.787], [5.787, 9.532, 20.712], [9.173, 4.275, 20.749], [2.88, 6.004, 23.309], [8.13, 9.504, 23.318], [4.247, 2.504, 24.778], [1.919, 2.254, 19.394], [6.688, 2.503, 24.838], [1.303, 2.092, 17.398], [2.607, 4.197, 19.273], [8.132, 2.503, 23.317], [1.507, 5.916, 19.293], [2.879, 2.505, 23.304], [8.425, 2.439, 21.295], [0.836, 0.413, 19.895], [9.542, 7.751, 22.836], [3.262, 2.529, 21.152], [4.195, 7.061, 17.311], [7.243, 0.411, 17.004], [4.289, 7.752, 22.826], [10.101, 9.806, 15.586], [5.26, 4.136, 13.174], [3.973, 9.95, 16.501], [2.1, 5.147, 15.449], [6.699, 2.418, 17.556], [3.457, 3.063, 15.795], [5.257, 4.013, 18.948], [8.296, 6.588, 16.661], [6.945, 0.936, 15.075], [6.152, 7.036, 17.955], [8.511, 0.908, 18.688], [10.486, 8.681, 16.512], [9.231, 0.406, 16.217], [6.442, 3.064, 18.931], [0.824, 0.009, 15.01], [3.595, 0.384, 15.355], [7.602, 7.488, 17.656], [0.147, 6.315, 16.112], [5.195, 10.468, 17.259], [7.772, 3.851, 19.209], [9.497, 3.03, 17.428], [4.309, 8.521, 15.973], [3.461, 4.542, 15.472], [5.649, 2.918, 14.046], [4.444, 5.302, 16.374], [7.503, 8.941, 17.139]]}, "structure_after_r2SCAN": {"cell_angstrom": [10.5, 10.5, 30.0], "elements": "O O O O Si Si O Si Si Si Si O O Si O O O O Si O O O Si O O O Si Si O Si Si Si Si O O O O Si O O O Si O Si O O O O Si O O O O O O Si Si O Si O O O O O Si O O O O Si O O Hf O O O O O O O O O O O O O O Hf O Hf O Hf O O Hf O O O O O Hf Hf O Hf O O O O O Hf O Hf Hf Hf O Hf O Hf O Hf O O O O O O Hf Hf Hf O Hf O O O Hf Hf Hf O O O O Hf Hf O P P P O O O O O O O O O O P O O P La O O La O P O O O", "tags": "11100110101111110100100100100100010101110111101110000011010011101010010111211112112221122211221212112121222222211222121212121112221211212112111211111111111111111111111111", "positions_angstrom": [[1.602, 3.161, 10.734], [7.871, 7.302, 12.908], [0.368, 5.131, 13.336], [1.158, 9.436, 7.235], [10.282, 9.322, 8.041], [6.516, 6.522, 12.515], [3.021, 1.268, 12.204], [3.871, 9.848, 6.549], [10.393, 3.588, 13.686], [7.702, 5.45, 6.501], [3.636, 0.321, 9.347], [3.98, 7.103, 10.731], [1.152, 5.762, 10.878], [9.14, 8.309, 12.887], [3.358, 9.098, 12.565], [9.546, 3.114, 12.39], [6.388, 6.367, 6.302], [0.57, 0.688, 11.688], [8.786, 3.986, 8.894], [4.925, 8.612, 6.379], [10.302, 4.385, 9.194], [4.45, 1.598, 8.871], [5.206, 7.167, 7.062], [8.977, 1.224, 10.426], [5.641, 7.363, 8.627], [8.546, 9.056, 5.461], [3.744, 7.553, 12.283], [4.771, 2.083, 7.358], [7.656, 3.997, 5.766], [1.256, 4.517, 9.854], [1.164, 9.407, 5.623], [3.706, 4.853, 7.958], [9.131, 0.048, 5.864], [4.781, 5.016, 9.18], [3.899, 6.18, 7.022], [8.047, 3.576, 10.287], [9.299, 10.493, 7.494], [8.466, 2.444, 11.381], [5.358, 0.312, 12.981], [5.172, 7.276, 13.02], [9.624, 7.906, 7.581], [9.875, 10.458, 10.862], [2.485, 6.73, 12.898], [6.412, 1.366, 13.578], [4.448, 10.211, 10.588], [0.422, 7.996, 5.215], [2.17, 0.832, 9.759], [6.456, 6.317, 10.914], [5.21, 6.424, 9.877], [3.931, 3.467, 7.126], [6.352, 2.299, 7.225], [4.395, 0.877, 6.314], [0.125, 0.099, 5.158], [2.744, 9.601, 5.365], [0.009, 7.511, 12.586], [1.81, 1.589, 11.144], [9.46, 7.758, 5.945], [8.99, 9.499, 11.828], [7.792, 2.586, 6.572], [8.871, 6.288, 5.725], [9.625, 3.788, 15.096], [7.376, 1.783, 12.356], [9.231, 8.953, 14.379], [8.246, 1.367, 5.582], [4.051, -0.004, 12.133], [8.867, 2.793, 7.783], [1.122, 2.563, 13.913], [2.251, 5.004, 8.656], [7.91, 5.144, 8.106], [1.026, 6.261, 12.385], [3.472, 9.816, 8.137], [10.388, 9.526, 9.638], [1.96, 1.485, 15.326], [0.694, 7.779, 19.51], [1.299, 9.29, 24.578], [8.318, 7.31, 18.701], [-0.05, 4.894, 17.839], [-0.02, 5.521, 20.475], [2.817, 5.864, 20.818], [6.541, 5.791, 24.58], [3.013, 9.273, 20.894], [6.464, 5.054, 13.272], [1.613, 7.539, 22.761], [9.356, 9.294, 24.528], [9.353, 5.799, 24.535], [5.928, 1.795, 19.769], [-0.129, 2.648, 19.589], [5.394, 0.542, 24.149], [4.143, 4.049, 22.568], [7.985, 5.795, 23.058], [2.108, 6.558, 17.354], [4.653, 7.592, 20.576], [4.143, 0.542, 22.562], [6.869, 4.044, 22.765], [9.345, 7.377, 20.408], [6.868, 0.543, 22.764], [4.029, 4.554, 13.809], [4.099, 5.802, 24.526], [8.099, 5.815, 20.988], [5.005, 3.707, 11.667], [5.397, 4.043, 24.152], [9.267, 0.613, 20.229], [6.867, 7.544, 22.767], [4.052, 4.292, 20.42], [1.616, 0.542, 22.76], [9.396, 0.543, 22.574], [9.355, 2.293, 24.529], [6.542, 9.294, 24.58], [1.614, 4.046, 22.755], [2.731, 9.291, 23.044], [4.1, 9.294, 24.517], [2.051, 9.232, 19.068], [4.53, 0.449, 20.508], [0.151, 0.541, 24.155], [9.395, 4.046, 22.575], [5.393, 7.543, 24.153], [2.614, 9.613, 17.089], [0.151, 4.042, 24.156], [8.658, 9.275, 20.85], [0.149, 7.54, 24.159], [3.688, 7.814, 18.853], [1.298, 5.788, 24.579], [3.229, 0.576, 19.016], [1.298, 2.295, 24.572], [5.368, 5.784, 20.513], [5.633, 9.323, 20.472], [9.043, 4.07, 20.486], [2.734, 5.793, 23.047], [7.983, 9.293, 23.056], [4.101, 2.294, 24.516], [1.79, 2.05, 19.13], [6.542, 2.293, 24.576], [1.222, 1.939, 17.136], [2.484, 3.996, 19.031], [7.986, 2.293, 23.055], [1.379, 5.711, 19.059], [2.732, 2.295, 23.042], [8.296, 2.235, 21.042], [0.706, 0.205, 19.613], [9.396, 7.54, 22.574], [3.12, 2.314, 20.895], [4.094, 6.886, 17.072], [7.168, 0.18, 16.828], [4.143, 7.542, 22.564], [10.088, 9.667, 15.507], [5.311, 3.984, 13.064], [3.897, 9.76, 16.244], [2.064, 4.923, 15.271], [6.582, 2.197, 17.318], [3.467, 2.867, 15.604], [5.128, 3.803, 18.686], [8.203, 6.362, 16.397], [7.009, 0.771, 14.925], [6.052, 6.859, 17.692], [8.349, 0.672, 18.508], [10.496, 8.561, 16.447], [9.22, 0.267, 16.134], [6.308, 2.85, 18.679], [0.772, -0.129, 14.854], [3.563, 0.218, 15.106], [7.51, 7.268, 17.384], [0.092, 6.168, 15.903], [5.121, 10.236, 17.027], [7.635, 3.638, 18.963], [9.376, 2.827, 17.186], [4.199, 8.326, 15.714], [3.435, 4.346, 15.28], [5.724, 2.809, 13.99], [4.403, 5.124, 16.177], [7.439, 8.716, 16.855]]}, "run_times": ["melt and quench of 2 cells with the learned potential PET-MAD, 64 runs (170 atoms): 2,454 to 5,757 s each on 4 vCPUs (AMD EPYC, Intel Xeon).", "r²SCAN relaxation, 128 runs (170 atoms): 108 to 1,222 s each on 16 vCPUs (AMD EPYC, Intel Xeon).", "HSE06 single point, 4 runs (170 atoms): 408 to 921 s each on 16 vCPUs (AMD EPYC, Intel Xeon)."]}